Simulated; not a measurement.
{"formula": "LiTl3Zr2Se6", "space_group": "C2/m", "property": "relaxed structure and formation energy", "method": {"name": "r²SCAN+rVV10", "program": "our DFT code"}, "notes": ["A learned potential took the relaxation's first steps, and DFT finished it. No distortion of lower symmetry was looked for, except any that an order of spins or orbitals brings, so the crystal may be unstable against one.", "The values with spin–orbit coupling rest on a further run, with no atom moved. All the others leave it out. In our tests on six compounds, our DFT code and VASP differed by 0.01 eV per atom on average in the coupling's effect on the formation energy.", "The hull is built from a list of measured and predicted phases of these elements, in the same method. Most of those were relaxed by a learned potential and then loosely by DFT, which in a few left the potential's cell as it was.", "In our tests the cohesive energies of 22 transition metals missed by 0.4 eV per atom on average, and a compound carries its elements' errors in proportion.", "Without spin–orbit coupling, which lowers free atoms of Tl, Pb, Bi and Po, the cohesive energy is too high.", "A label such as Tl1 counts that element's sites, in the structure's order.", "The formation energy is relative to bcc Li, hcp Tl, ω-Zr (lower in r²SCAN+rVV10 than its usual form) and trigonal Se.", "Our list of phases has no other structure of this formula, so none was compared.", "Without spin–orbit coupling, a narrow gap in r²SCAN+rVV10 of a compound of Sb, Te, Hg or Tl can be too wide as well as too narrow."], "caution": "Some of these results are doubtful; see the notes after them.", "values": {"formation_energy_eV_per_atom": -1.171, "energy_above_hull_meV_per_atom": 2, "cohesive_energy_eV_per_atom": 4.24, "band_gap_eV": 0.65, "gap_is_direct": false, "least_direct_gap_eV": 1.03, "density_g_per_cm3": 6.88, "volume_Å3_per_atom": 25.68, "magnetic_order": "none", "formation_energy_with_spin_orbit_eV_per_atom": -1.136, "band_gap_with_spin_orbit_eV": 0.59, "least_direct_gap_with_spin_orbit_eV": 0.93, "dimensions_of_bonding": 3, "is_polar": false, "nearest_neighbours_Å": {"Zr–Se": 2.69, "Li–Se": 2.77, "Tl–Se": 3.19}, "neighbours": {"Li": "6 Se (2 at 2.77 and 4 at 2.83 Å) [LiSe₆ octahedron, angles 86 to 94°]", "Tl1": "6 Se (2 at 3.20 and 4 at 3.26 Å)", "Tl2": "6 Se (2 at 3.19, 2 at 3.25 and 2 at 3.26 Å)", "Zr": "6 Se (2 at 2.69, 2 at 2.70 and 2 at 2.71 Å) [ZrSe₆ octahedron, angles 86 to 92°]", "Se1": "2 Zr at 2.69 Å, 1 Li at 2.77 Å and 3 Tl (1 at 3.20 and 2 at 3.26 Å)", "Se2": "2 Zr at 2.70 and 2.71 Å, 1 Li at 2.83 Å and 3 Tl (1 at 3.19, 1 at 3.25 and 1 at 3.26 Å)"}, "shortest_distances_of_other_pairs_Å": {"Tl–Tl": 3.82, "Zr–Zr": 3.94, "Li–Zr": 3.94}, "lowest_mixture_of_other_formulas": [{"formula": "Tl2ZrSe3", "space_group": "P2_1/m", "share_of_atoms": 0.75, "formation_energy_eV_per_atom": -1.051, "structure_is_by_analogy": true}, {"formula": "Li2ZrSe3", "space_group": "C2/m", "share_of_atoms": 0.25, "formation_energy_eV_per_atom": -1.54, "structure_is_by_analogy": true}], "energy_above_that_mixture_meV_per_atom": 2}, "structure": {"cell": {"a": 6.825, "b": 11.825, "c": 7.957, "beta": 106.37}, "sites": [["Li", "2a", 0, 0, 0], ["Tl", "2d", 0, 0.5, 0.5], ["Tl", "4h", 0, 0.1616, 0.5], ["Zr", "4g", 0, 0.3333, 0], ["Se", "4i", 0.279, 0, 0.806], ["Se", "8j", 0.2406, 0.1738, 0.2016]], "relaxed_in": "r²SCAN+rVV10", "before_relaxation": {"source": "a calculated one from the Alexandria database", "space_group": "C2/m", "cell": {"a": 6.91, "b": 11.972, "c": 8.031, "beta": 106.41}, "sites": [["Li", "2a", 0, 0, 0], ["Tl", "2d", 0, 0.5, 0.5], ["Tl", "4h", 0, 0.1619, 0.5], ["Zr", "4g", 0, 0.3333, 0], ["Se", "4i", 0.2803, 0, 0.8067], ["Se", "8j", 0.241, 0.1744, 0.201]]}}, "notes_on_the_results": {"notes": ["With a gap as narrow as this crystal's, r²SCAN+rVV10 can put the wrong valley lowest, as it does in Ge.", "Through its 6 Se, Li shares edges with 6 Tl and 6 Zr, and corners with 6 Tl. Through its 6 Se, each Tl shares edges with 2 Li, 6 Tl and 4 Zr, and corners with 2 Li and 4 Zr. Through its 6 Se, Zr shares edges with 3 Li, 6 Tl and 3 Zr, and corners with 6 Tl.", "No moments survive from a start with parallel spins.", "The band gap is indirect, from the zone-boundary point k = (0, 0, 0.5) to the zone-boundary point k = (0, 1, 0.5). The least direct gap lies at a point near k = (0, 0.08, 0.5). Here k is in the reciprocal axes of the conventional cell."], "on_the_method": {"known_error": "On compounds with a large volume per atom in our tests, it missed measured formation enthalpies by 0.06 eV per atom and volumes by 1.7% on average. Its competing phases and elements may have used any of our builds. Put on one zero, their energies agreed within 0.13 meV per atom in nine of ten, but about one magnetic run in fifty ended in another state."}}, "run_times": {"relaxation_and_ground_state": ["The learned potential PET-MAD, first guess at the structure, which DFT may not use (12 atoms): 12 s on 4 vCPUs (AMD EPYC).", "Our DFT code, r²SCAN+rVV10 single point, 2 runs (12 atoms): 12 s (45 k-points) and 27 s (30 k-points, spin-polarised) on 4 vCPUs (Intel Xeon).", "Our DFT code, r²SCAN+rVV10 single point (12 atoms, 192 k-points): 6 s on 16 vCPUs (AMD EPYC).", "Our DFT code, r²SCAN+rVV10 relaxation, 2 runs (12 atoms): 15 s (80 k-points, 6 steps) and 16 s (180 k-points, 2 steps) on 16 vCPUs (Intel Xeon).", "Our DFT code, r²SCAN+rVV10 single point with band energies, 3 runs (12 atoms, 80 k-points): from 4 s (bands at 11 k-points) to 15 s (bands at 116 k-points) on 16 vCPUs, summing to 25 s.", "Our DFT code, r²SCAN+rVV10+SOC single point with band energies (12 atoms, 45 k-points, bands at 12 k-points): 15 s on 16 vCPUs (Intel Xeon).", "Together these used 24 vCPU-minutes."]}}